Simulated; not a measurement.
{"formula": "Mg3PtAg2", "space_group": "P-3m1", "property": "plasma frequency and Fermi velocity", "method": {"name": "r²SCAN", "program": "The DFT code and BoltzTraP2 26.3.1", "known_error": "In our tests on 28 metals, its plasma frequencies missed the measured ones by 13% in the median and were mostly too high, most of all in the magnets Fe and FeSn, at 1.7 and 2.6 times the measured."}, "notes": ["BoltzTraP2 interpolated the bands from 2234 irreducible k-points. The sums over the Fermi surface are at 300 K, without spin–orbit coupling. The plasma frequency is Drude's, unscreened. All electrons are taken to have one mean free path λ, which isn't calculated. Correlations that make electrons heavier are left out."], "values": {"plasma_frequency_eV": 7.18, "rms_fermi_velocity_1e5_m_per_s": 10.8, "resistivity_times_mean_free_path_1e-16_ohm_m2": 10.6, "lowest_plasma_frequency_eV": 7.04, "highest_plasma_frequency_eV": 7.25, "resistivity_times_mean_free_path_along_best_axis_1e-16_ohm_m2": 10.3, "resistivity_times_mean_free_path_along_worst_axis_1e-16_ohm_m2": 11.0}, "structure": {"cell": {"a": 4.58, "c": 11.261}, "sites": [["Mg", "2c", 0, 0, 0.2424], ["Mg", "2d", "1/3", "2/3", 0.0828], ["Mg", "2d", "1/3", "2/3", 0.5911], ["Pt", "2d", "1/3", "2/3", 0.8354], ["Ag", "1a", 0, 0, 0], ["Ag", "1b", 0, 0, 0.5], ["Ag", "2d", "1/3", "2/3", 0.3335]], "relaxed_in": "r²SCAN", "starting_structure": "a calculated one from the Alexandria database"}, "ground_state": {"method": "r²SCAN", "program": "dft", "energy_above_hull_meV_per_atom": 5, "magnetic_order": "none"}, "notes_on_the_results": {"notes": ["The plasma frequency is 7.25 eV in the ab plane and 7.04 along c, with a root mean square of 7.18. On their own k-mesh, these sums have 0.29 states per eV and atom at the Fermi level.", "The resistivity times λ is 10.3 × 10⁻¹⁶ Ω m² in the ab plane and 11.0 along c, with a harmonic mean of 10.6."]}, "run_times": {"this_property": ["r²SCAN single point with band energies (12 atoms, 243 k-points, bands at 50 k-points): 23 s on 4 vCPUs (AMD EPYC).", "r²SCAN single point with band energies, 10 runs (12 atoms, 243 k-points): from 8 s (bands at 119 k-points) to 32 s (bands at 846 k-points) on 16 vCPUs, summing to 2.9 min.", "BoltzTraP2, band interpolation and Boltzmann transport, 5 runs (12 atoms, 8 bands): from 15 s (303 irreducible k-points) to 41 s (2,234 irreducible k-points) on 4 vCPUs (AMD EPYC), summing to 1.8 min.", "Together these used 55 vCPU-minutes."]}}